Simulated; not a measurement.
{"formula": "ZrTi2Rh3", "space_group": "P4/mmm", "property": "electric field gradients and quadrupole couplings", "method": {"name": "r²SCAN", "program": "dft", "known_error": "In our tests on 74 crystals, none a known magnet or with a U, 83 quadrupole couplings lay typically 10% from the measured ones, but small ones can be far off, and in four salts with nearly degenerate d orbitals Fe's Mössbauer splittings were mostly 1.6 to 3 times too large."}, "notes": ["The gradients are for atoms at rest. Vzz is the tensor's principal value of largest size. A coupling is the size of eQVzz/h, for the isotope's tabulated quadrupole moment Q (Stone, IAEA, INDC(NDS)-0833, 2021). A site's number counts its element's sites in the structure's order.", "The gradients are those of the magnetic state, whose order, uneven filling of the orbitals or slight distortion can give a site a gradient or an asymmetry that the structure's symmetry forbids. Where it makes a site's atoms differ, the largest is given. An NQR line leaves out the hyperfine field of that order, which would split it."], "caution": "Some of these results are doubtful; see the notes after them.", "structure": {"cell": {"a": 3.035, "c": 10.214}, "sites": [["Zr", "1a", 0, 0, 0], ["Ti", "2g", 0, 0, 0.3412], ["Rh", "1d", 0.5, 0.5, 0.5], ["Rh", "2h", 0.5, 0.5, 0.2006]], "relaxed_in": "r²SCAN", "starting_structure": "a calculated one from the Alexandria database"}, "values": {"sites": {"Zr": {"Vzz_1e21_V_per_m2": -7.93, "asymmetry": 0.0, "isotope": "91Zr", "quadrupole_coupling_size_MHz": 33.8, "highest_NQR_line_MHz": 10.1}, "Ti": {"Vzz_1e21_V_per_m2": 1.03, "asymmetry": 0.0, "Vzz_axis": "along c", "isotope": "49Ti", "quadrupole_coupling_size_MHz": 6.16, "highest_NQR_line_MHz": 1.32}, "Rh1": {"Vzz_1e21_V_per_m2": -2.91, "asymmetry": 0.0}, "Rh2": {"Vzz_1e21_V_per_m2": -4.97, "asymmetry": 0.0}}}, "ground_state": {"method": "r²SCAN", "program": "dft", "energy_above_hull_meV_per_atom": 28, "magnetic_order": "ferromagnetic", "kind_of_order_is_decided_in_this_method": false}, "notes_on_the_results": {"notes": ["At Zr, Rh1 and Rh2, a coarser mesh of k-points may change the gradient by up to a quarter, or by 0.04 × 10²¹ V/m² where it is small.", "The remaining notes are on the crystal's structure and ground state.", "The magnetic order is undecided, since the lowest states are too close to rank with confidence. DFT often gives a metal weak moments that the real one lacks, so this one's may not be real."]}, "run_times": {"this_property": ["r²SCAN single point with electric field gradients, 2 runs (6 atoms, spin-polarised): 44 s (1,936 k-points) and 51 s (4,332 k-points) on 16 vCPUs (AMD EPYC)."]}}